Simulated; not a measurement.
{"formula": "AuInZrS3", "space_group": "Cmcm", "property": "elastic stiffness", "method": {"name": "r²SCAN, from the stresses under strains of about 1% with the atoms relaxed, at 0 K", "program": "dft", "known_error": "In our tests of r²SCAN on semiconductors and insulators without moments, the bulk modulus was typically 6% from the measured one (167 crystals), and the shear modulus 4%, mostly too high (57). The strained cells have tetrahedra with Blöchl's correction."}, "notes": ["The constants are the independent ones, in Voigt's notation, with x along a and y in the plane of a and b.", "The first three moduli are a polycrystal's, as Hill's means of Reuss's and Voigt's bounds, and they give the sound speeds and the Debye temperature. The hydrostatic bulk modulus is a single crystal's, in the limit of zero pressure. The minimum conductivity is Cahill's estimate of what vibrations alone would carry in the same solid fully disordered, at high temperature, and isn't the crystal's.", "An elastically stable crystal can still have unstable vibrations.", "The values leave out spin–orbit coupling."], "caution": "The crystal's structure or ground state is in some doubt; see the notes after the results.", "structure": {"cell": {"a": 3.697, "b": 14.765, "c": 10.046}, "sites": [["Au", "4c", 0, 0.3187, 0.25], ["In", "4c", 0, 0.6782, 0.25], ["Zr", "4a", 0, 0, 0], ["S", "4c", 0, 0.045, 0.25], ["S", "8f", 0, 0.3805, 0.0288]], "relaxed_in": "r²SCAN", "starting_structure": "a calculated one from the Open Quantum Materials Database"}, "values": {"bulk_modulus_GPa": 59.4, "shear_modulus_GPa": 28.3, "young_modulus_GPa": 73.3, "poisson_ratio": 0.29, "elastically_stable": true, "elastic_constants_GPa": {"C11": 104, "C12": 37.3, "C13": 37.0, "C22": 63.4, "C23": 45.9, "C33": 168, "C44": 23.1, "C55": 25.7, "C66": 30.6}, "density_g_per_cm3": 6.05, "hydrostatic_bulk_modulus_GPa": 54.9, "bulk_modulus_bounds_GPa": [54.9, 63.9], "shear_modulus_bounds_GPa": [26.5, 30.2], "universal_anisotropy_index": 0.87, "bulk_over_shear_modulus": 2.1, "young_moduli_along_x_y_z_GPa": [81.0, 43.1, 133], "linear_compressibilities_along_x_y_z_per_TPa": [4.83, 11.7, 1.69], "longitudinal_sound_speed_km_per_s": 4.01, "transverse_sound_speed_km_per_s": 2.16, "mean_sound_speed_km_per_s": 2.42, "debye_temperature_K": 253, "minimum_lattice_thermal_conductivity_W_per_m_K": 0.58}, "ground_state": {"method": "r²SCAN", "program": "dft", "energy_above_hull_meV_per_atom": 105, "magnetic_order": "none"}, "notes_on_the_results": {"notes": ["The remaining notes are on the crystal's structure and ground state.", "In r²SCAN, a gap as narrow as this crystal's is often half the real one, or less."]}, "run_times": {"this_property": ["r²SCAN relaxation in a fixed cell for the elastic constants, 7 runs (12 atoms, 2,268 k-points): from 82 s (4 steps) to 3.0 min (6 steps) on 16 vCPUs (Intel Xeon), summing to 15 min.", "r²SCAN single point for the elastic constants (12 atoms, 2,268 k-points): 33 s on 16 vCPUs (Intel Xeon).", "Together these used 4.3 vCPU-hours."]}}